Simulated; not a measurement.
{"formula": "Cs3Rb3VI8", "space_group": "R-3m", "property": "Bader charges", "method": {"name": "r²SCAN+U+rVV10 (U = 1 eV on V), with Bader's analysis of the density", "program": "our DFT code", "known_error": "In our tests on over 100 crystals, our DFT code's and VASP's mean charges of an element differed by 0.01 e in the median, and by about 0.3 e at most, in perchlorates, where our DFT code's match a calculation with all the electrons."}, "notes": ["A Bader charge is not an oxidation state: in a salt it's usually smaller, and in an alloy it also counts how the atoms share the space.", "Our own script averages the atoms' charges, and gives any maximum of the density on a bond between two like atoms of a non-metal or metalloid to those atoms.", "The values leave out spin–orbit coupling.", "The remaining notes are on the crystal's structure and ground state.", "In our tests on five chlorides and bromides, the gap in r²SCAN with a U was up to 1.5 eV too narrow.", "r²SCAN+U+rVV10 can choose the wrong magnetic order, or give one to a crystal that really has none."], "caution": "The crystal's structure or ground state is in some doubt; see the notes after the results.", "structure": {"cell": {"a": 10.235, "c": 26.214}, "sites": [["Cs", "9d", 0.5, 0, 0.5], ["Rb", "9e", 0.5, 0, 0], ["V", "3a", 0, 0, 0], ["I", "6c", 0, 0, 0.2553], ["I", "18h", 0.1361, 0.8639, 0.0644]], "relaxed_in": "r²SCAN+U+rVV10 (U = 1 eV on V)", "starting_structure": "a calculated one from the Alexandria database"}, "values": {"mean_charges_e": {"Cs": 0.82, "Rb": 0.83, "V": 1.26, "I": -0.77}, "mean_basin_volumes_Å3": {"Cs": 40.8, "Rb": 30.2, "V": 14.4, "I": 56.8}}, "ground_state": {"method": "r²SCAN+U+rVV10", "program": "our DFT code", "energy_above_hull_meV_per_atom": 67, "magnetic_order": "ferromagnetic", "kind_of_order_is_decided_in_this_method": false}, "notes_on_the_results": {"notes": ["The basins leave out 14% of the cell, where the density is under 0.001 electrons per bohr³.", "The remaining notes are on the crystal's structure and ground state.", "The magnetic order is undecided, since the lowest states are too close to rank with confidence. The spins lie 10.2 Å or more apart and hardly couple, so they would be paramagnetic at all but the lowest temperatures.", "The gap depends on the order: in r²SCAN+U+rVV10 and on the same k-points, another state, with opposed spins and no net moment, has a gap that is 0.05 eV wider."]}, "run_times": {"this_property": ["Our DFT code, r²SCAN+U+rVV10 single point with Bader charges (15 atoms, 4×4×4 k-mesh, spin-polarised): 27 s on 16 vCPUs (AMD EPYC)."]}}